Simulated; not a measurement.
{"formula": "C16H14CuO6", "space_group": "P2_1/c", "property": "magnetic ground state among collinear orders", "method": {"name": "r²SCAN+rVV10", "program": "dft", "known_error": "On insulators without a U in our tests, it told rightly whether a magnet has a net moment or is an antiferromagnet in 124 of 135, missed measured ordered moments by 0.4 μB on average, and gave an order to 9 of 22 that really have none. Its competing phases and elements may have used any of our builds. Put on one zero, their energies agreed within 0.13 meV per atom in nine of ten, but about one magnetic run in fifty ended in another state."}, "notes": ["The moments are spins alone, and a site's is that within a sphere whose radius is about 0.4 of its atom's shortest bond.", "A label such as O1 counts that element's sites, in the structure's order.", "r²SCAN binds monovalent Cu in oxides too weakly against divalent Cu and the metal, by about 0.1 eV for each Cu atom in our test against measurement. So it makes Cu₂O unstable against CuO and Cu, though the real one is stable.", "Without a U, the gap in r²SCAN+rVV10 of a compound with moments on an open d shell can be several times too narrow."], "caution": "Some of these results are doubtful; see the notes after them.", "values": {"magnetic_order": "ferromagnetic", "kind_of_order_is_decided_in_this_method": false, "net_moment_μB_per_formula_unit": 1.0, "magnetisation_T": 0.035, "site_moments_μB": {"Cu": 0.7, "O1": 0.05}, "list_of_orders": [{"order": "spins opposed in none of the Cu–Cu pairs at 4.83 Å, none at 5.24 Å and all at 15.23 Å", "energy_meV_per_magnetic_atom": 0.0}, {"order": "parallel spins", "energy_meV_per_magnetic_atom": 0}, {"order": "spins opposed in all of the Cu–Cu pairs at 4.83 Å, half at 5.24 Å and half at 15.23 Å", "energy_meV_per_magnetic_atom": 0.0}, {"order": "spins opposed in none of the Cu–Cu pairs at 4.83 Å, half at 5.24 Å and half at 15.23 Å", "energy_meV_per_magnetic_atom": 0.1}]}, "structure": {"cell": {"a": 15.272, "b": 4.831, "c": 9.306, "beta": 101.71}, "sites": [["Cu", "2a", 0, 0, 0], ["H", "4e", 0.0761, 0.0754, 0.6262], ["H", "4e", 0.1283, 0.2615, 0.3386], ["H", "4e", 0.2194, 0.7479, 0.5976], ["H", "4e", 0.2751, 0.1242, 0.9322], ["H", "4e", 0.3804, 0.6721, 0.1196], ["H", "4e", 0.4375, 0.2046, 0.9554], ["H", "4e", 0.4906, 0.5593, 0.799], ["C", "4e", 0.0916, 0.6515, 0.7732], ["C", "4e", 0.1385, 0.119, 0.2527], ["C", "4e", 0.237, 0.0692, 0.2642], ["C", "4e", 0.267, 0.63, 0.6767], ["C", "4e", 0.2987, 0.2212, 0.3645], ["C", "4e", 0.358, 0.6739, 0.689], ["C", "4e", 0.3899, 0.1753, 0.3773], ["C", "4e", 0.4196, 0.5224, 0.7895], ["O", "4e", 0.0375, 0.7472, 0.1598], ["O", "4e", 0.0983, 0.2369, 0.1109], ["O", "4e", 0.1085, 0.7313, 0.393]], "relaxed_in": "r²SCAN+rVV10", "starting_structure": "a measured one from the Crystallography Open Database"}, "ground_state": {"method": "r²SCAN+rVV10", "program": "dft", "energy_above_hull_meV_per_atom": 205}, "notes_on_the_results": {"notes": ["By their coarse meshes of k-points, the list's energies can be several meV off.", "The lowest orders that were compared lie within 1 meV per magnetic atom of each other, so in this method the crystal would order only below about 10 K, if at all, unless other pairs of spins couple more strongly.", "The magnetic order is undecided, since the lowest states are too close to rank with confidence. One of them has opposed spins and no net moment, and the values are for another.", "This is the lowest state found from seven collinear starts. The list's distances and energies, per Cu, are from rougher runs with fewer k-points, on the structure relaxed from parallel spins. In the rougher runs, an opposed order at +0.1 meV per Cu has a gap in r²SCAN+rVV10 that is 0.06 eV wider than parallel spins'. The list leaves out further states, from +0.1 up."]}}